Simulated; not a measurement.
{"formula": "Zr2RuPdSb2", "space_group": "I-42d", "property": "Seebeck coefficient against doping and temperature", "of": {"carriers": "holes"}, "method": {"name": "Boltzmann equation at a constant relaxation time, on r²SCAN's bands with spin–orbit coupling", "program": "The DFT code and BoltzTraP2 26.3.1", "known_error": "In our tests on 18 doped crystals with gaps under 1 eV in r²SCAN, it missed 76 measured coefficients by 24 μV/K in the median, and nine in ten by under 100."}, "notes": ["BoltzTraP2 interpolated the bands from 172 k-points that symmetry leaves distinct, and misses further points near the edges by about 1 meV.", "In an intermetallic compound of a transition metal, HSE06 can make the gap far too wide.", "Each mass is that of one parabolic band with as many holes and the same conductivity or Seebeck coefficient. Those are of the holes alone, and count the undoped crystal's own among them.", "The values without an axis are for grains of all orientations side by side.", "While one sign of carrier conducts, the coefficient depends on how the relaxation time changes with energy, and not on its length. The second set of values has scattering in proportion to the density of states, which in doped crystals missed measurements by more, nearly always falling short, and sometimes had the wrong sign.", "Doping only moves the Fermi level in the static crystal's bands, which is crude at 10²¹ per cm³. Phonon drag and polarons are left out, and whether the crystal can be so doped or so heated isn't calculated."], "caution": "Some of these results are doubtful; see the notes after them.", "structure": {"cell": {"a": 6.336, "c": 12.638}, "sites": [["Zr", "8d", 0.2443, 0.25, 0.125], ["Ru", "4a", 0, 0, 0], ["Pd", "4b", 0, 0, 0.5], ["Sb", "8d", 0.7559, 0.25, 0.125]], "relaxed_in": "r²SCAN", "starting_structure": "a calculated one from the Open Quantum Materials Database"}, "values": {"net_doping_per_cm3": [1e+18, 1e+19, 1e+20, 1e+21], "seebeck_coefficient_microvolt_per_K": {"300 K": [561, 366, 199, 110], "600 K": [728, 532, 341, 180], "900 K": [272, 585, 406, 221]}, "seebeck_coefficient_with_scattering_by_density_of_states_microvolt_per_K": {"300 K": [454, 261, 95, 6], "600 K": [589, 393, 203, 63], "900 K": [-94, 440, 284, 119]}, "seebeck_coefficient_by_axis_microvolt_per_K": {"a": {"300 K": [566, 371, 205, 117], "600 K": [736, 540, 348, 184], "900 K": [246, 588, 411, 224]}, "c": {"300 K": [551, 356, 186, 93], "600 K": [709, 512, 322, 167], "900 K": [352, 576, 394, 213]}}, "conductivity_over_relaxation_time_1e18_per_ohm_m_s": {"300 K": [0.035, 0.35, 3.3, 23], "600 K": [0.025, 0.25, 2.4, 21], "900 K": [0.046, 0.2, 1.9, 18]}, "conductivity_over_relaxation_time_by_axis_1e18_per_ohm_m_s": {"a": {"300 K": [0.035, 0.35, 3.3, 26], "600 K": [0.026, 0.26, 2.6, 23], "900 K": [0.051, 0.22, 2.1, 20]}, "c": {"300 K": [0.036, 0.35, 3.2, 19], "600 K": [0.022, 0.22, 2.1, 16], "900 K": [0.034, 0.16, 1.6, 14]}}, "undoped_seebeck_coefficient_microvolt_per_K": {"600 K": -30, "900 K": -55}, "undoped_seebeck_coefficient_with_scattering_by_density_of_states_microvolt_per_K": {"600 K": -322, "900 K": -338}, "undoped_seebeck_coefficient_by_axis_microvolt_per_K": {"a": {"600 K": -79, "900 K": -85}, "c": {"600 K": 115, "900 K": 46}}, "undoped_conductivity_over_relaxation_time_1e18_per_ohm_m_s": {"600 K": 0.0011, "900 K": 0.043}, "undoped_conductivity_over_relaxation_time_by_axis_1e18_per_ohm_m_s": {"a": {"600 K": 0.0012, "900 K": 0.05}, "c": {"600 K": 0.0008, "900 K": 0.03}}, "undoped_carriers_of_each_sign_per_cm3": {"600 K": 2e+16, "900 K": 9.3e+17}, "fermi_level_below_the_valence_band_top_eV": {"300 K": [-0.09, -0.03, 0.04, 0.14], "600 K": [-0.28, -0.16, -0.04, 0.11], "900 K": [-0.46, -0.32, -0.14, 0.06]}, "conductivity_mass_in_electron_masses": {"300 K": [0.8, 0.8, 0.87, 1.2], "600 K": [1.1, 1.1, 1.2, 1.4], "900 K": [1.4, 1.4, 1.5, 1.6]}, "seebeck_mass_in_electron_masses": {"300 K": [1.7, 1.7, 2.1, 4.0], "600 K": [3.1, 3.1, 3.3, 4.0], "900 K": [3.6, 3.6, 3.6, 3.8]}, "highest_power_factor_over_relaxation_time_1e10_W_per_m_K2_s": {"300 K": 28, "600 K": 66, "900 K": 87}, "doping_at_that_power_factor_per_cm3": {"300 K": 1e+21, "600 K": 1e+21, "900 K": 1e+21}, "seebeck_coefficient_at_that_power_factor_microvolt_per_K": {"300 K": 110, "600 K": 180, "900 K": 221}, "gap_of_these_bands_eV": 0.93}, "ground_state": {"method": "r²SCAN", "program": "dft", "energy_above_hull_meV_per_atom": 0, "magnetic_order": "none"}, "notes_on_the_results": {"notes": ["The undoped crystal's own electrons and holes change the coefficient by 10 μV/K or more up to 10¹⁹ per cm³ at 900 K, and the second set's often at heavier doping and lower temperature too. Those values hang on the gap, and on giving electrons and holes the same relaxation time. HSE06 gives these bands a gap of 1.14 eV.", "The bands have a gap of 0.93 eV, against a gap of 0.97 eV without spin–orbit coupling.", "Within 0.3 eV of their top, the valence bands have maxima at Γ (one valley, shared by 2 bands), at the zone-boundary point k = (0.5, 0.5, 0.5) (one valley, in one spin–orbit branch, 0.12 eV lower), at the zone-boundary point k = (0.5, 0.5, 0) (2 valleys, shared by 3 bands of one spin, 0.13 eV lower), at Γ (one valley, 0.16 eV lower) and further off at other points. Here k is in the reciprocal axes of the conventional cell. Valleys with a barrier of under 15 meV between them count as one. Where the coupling parts the spins, a valley that is named for a point may lie beside it.", "The undoped values hang on the gap, and the coefficient above all on the assumption that electrons and holes have the same relaxation time. At 600 K they hold only for a perfect crystal, since a real one's defects can outnumber so few carriers. At 300 K the gap is too wide for the sums to give them.", "The highest power factor is sought among the dopings of 10¹⁷ to 10²¹ per cm³ that give the coefficient the carriers' own sign, and leave the Fermi level within 0.5 eV of the gap. At 300, 600 and 900 K it is still rising at one of those limits.", "The remaining notes are on the crystal's structure and ground state.", "Without spin–orbit coupling, a narrow gap in r²SCAN of a compound of Sb, Te, Hg or Tl can be too wide as well as too narrow."]}, "run_times": {"this_property": ["r²SCAN+SOC single point with band energies, 3 runs (12 atoms, 75 k-points): from 25 s (bands at 20 k-points) to 61 s (bands at 91 k-points) on 16 vCPUs, summing to 2.2 min.", "BoltzTraP2, band interpolation and Boltzmann transport (12 atoms, 30 bands, 172 irreducible k-points): 8 s on 4 vCPUs (AMD EPYC).", "BoltzTraP2, band interpolation and search for valleys (12 atoms, 30 bands, 172 irreducible k-points): 2 s on 4 vCPUs (AMD EPYC).", "Together these used 36 vCPU-minutes."]}}